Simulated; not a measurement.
{"formula": "MgSnSb", "space_group": "P2_1/m", "property": "band gap", "method": {"name": "HSE06, without phonons or spin–orbit coupling, but for the values that name the coupling", "program": "dft", "known_error": "In our tests HSE06 closed several narrow gaps, of up to 0.3 eV, and an optical one of 0.75 eV. A zero can also be false where the real crystal has a lower symmetry."}, "structure": {"cell": {"a": 4.279, "b": 4.091, "c": 9.317, "beta": 90.08}, "sites": [["Mg", "2e", 0.1723, 0.25, 0.3603], ["Sn", "2e", 0.2513, 0.25, 0.972], ["Sb", "2e", 0.3274, 0.25, 0.6711]], "relaxed_in": "r²SCAN+rVV10", "starting_structure": "a calculated one from the Alexandria database"}, "values": {"band_gap_eV": 0.0, "band_gap_with_spin_orbit_eV": 0.0}, "ground_state": {"method": "r²SCAN+rVV10", "program": "dft", "energy_above_hull_meV_per_atom": 97, "band_gap_eV": 0.0, "band_gap_with_spin_orbit_eV": 0.0, "magnetic_order": "none"}, "notes_on_the_results": {"notes": ["When HSE06 is made self-consistent with spin–orbit coupling, there is still no gap."]}, "run_times": {"this_property": ["HSE06 single point with band energies (6 atoms, 96 k-points, bands at 6 k-points): 23 s on 16 vCPUs (Intel Xeon).", "r²SCAN+SOC single point with band energies (6 atoms, 168 k-points, with a search for the band edges over many further k-points): 17 s on 16 vCPUs (Intel Xeon).", "HSE06+SOC single point with band energies (6 atoms, 96 k-points, bands at 2 k-points): 88 s on 16 vCPUs (AMD EPYC).", "r²SCAN single point, 2 runs (6 atoms): 7 s (60 k-points) and 30 s (576 k-points) on 4 vCPUs (Intel Xeon).", "r²SCAN single point with band energies (6 atoms, 288 k-points, bands at 372 k-points): 17 s on 16 vCPUs (Intel Xeon).", "Together these used 41 vCPU-minutes."]}}